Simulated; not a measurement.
{"formula": "CdZn4Se4S", "space_group": "Imm2", "property": "dielectric response", "method": {"name": "r²SCAN perturbation theory, at 0 K", "program": "dft", "known_error": "In our tests against measurements, in r²SCAN, electronic permittivities of main-group and closed-shell compounds were typically 4% too high (65 crystals), and static ones under 20 were 4% off (85, mostly measured at room temperature)."}, "notes": ["The indices and the reflectance, at normal incidence, hold well below the gap and above the vibrations, and the polarisability is by Clausius and Mossotti's relation. A single permittivity is a mean over directions, and the single index and the reflectance follow from the mean electronic permittivity. The principal indices are listed lowest first, and the birefringence is their spread.", "Tensors have x along a and y in the plane of a and b, and a Born tensor is that of the atom at its site's listed position, with a row for each direction of the field. An element's sites are numbered in the structure's order.", "The listed frequencies are harmonic, at Γ and transverse, with each degenerate set given once. Stability away from Γ wasn't calculated.", "The static permittivity is for a cell that keeps its shape, so it leaves out any part from a piezoelectric strain.", "The remaining notes are on the crystal's structure and ground state.", "The gap in r²SCAN is typically 20 to 30% too narrow, by our tests."], "caution": "Some of these results are doubtful; see the notes after them.", "values": {"static_permittivity": 9.5, "electronic_permittivity": 6.25, "ionic_permittivity": 3.25, "refractive_index": 2.5, "principal_refractive_indices": [2.495, 2.498, 2.504], "birefringence": 0.009, "reflectance_below_the_gap": 0.184, "electronic_polarisability_Å3_per_formula_unit": 35.2, "static_permittivity_tensor": [[9.51, 0, 0], [0, 9.5, 0], [0, 0, 9.48]], "electronic_permittivity_tensor": [[6.24, 0, 0], [0, 6.23, 0], [0, 0, 6.27]], "born_charges_e": [{"site": "Cd", "mean": 2.21, "tensor": [[2.07, 0, 0], [0, 2.28, 0], [0, 0, 2.27]]}, {"site": "Zn1", "mean": 2.05, "tensor": [[2.07, 0, 0], [0, 1.98, -0.04], [0, 0.02, 2.1]]}, {"site": "Zn2", "mean": 2.07, "tensor": [[2.12, 0, 0], [0, 2.1, -0.04], [0, 0.02, 2.0]]}, {"site": "Se1", "mean": -2.03, "tensor": [[-2.09, 0, 0], [0, -1.98, 0.03], [0, 0.08, -2.03]]}, {"site": "Se2", "mean": -2.05, "tensor": [[-2.08, 0, 0], [0, -1.98, 0.01], [0, 0.06, -2.09]]}, {"site": "S", "mean": -2.29, "tensor": [[-2.12, 0, 0], [0, -2.51, 0], [0, 0, -2.24]]}], "infrared_active_frequencies_cm-1": [49, 65, 72, 72, 82, 88, 126, 127, 172, 177, 188, 191, 195, 200, 201, 204, 205, 215, 221, 225, 257, 284, 313], "permittivity_that_each_adds": [0.01, 0.0, 0.04, 0.01, 0.01, 0.0, 0.0, 0.02, 0.09, 0.09, 0.1, 0.19, 0.14, 0.59, 0.67, 0.34, 0.39, 0.0, 0.09, 0.06, 0.14, 0.14, 0.14], "other_optical_frequencies_cm-1": [51, 72, 201, 206], "highest_polar_longitudinal_frequency_cm-1": 326}, "structure": {"cell": {"a": 4.03, "b": 20.11, "c": 5.722}, "sites": [["Cd", "2a", 0, 0, 0], ["Zn", "4d", 0, 0.203, 0.0213], ["Zn", "4d", 0, 0.4007, 0.0198], ["Se", "4d", 0, 0.105, 0.2758], ["Se", "4d", 0, 0.3016, 0.2743], ["S", "2b", 0, 0.5, 0.2309]], "relaxed_in": "r²SCAN", "starting_structure": "a calculated one from the Materials Project"}, "ground_state": {"method": "r²SCAN", "program": "dft", "energy_above_hull_meV_per_atom": 13, "magnetic_order": "none"}, "notes_on_the_results": {"notes": ["The k-mesh may be coarse for the vibrations. It wasn't refined further, since a small error in their forces would change the static permittivity by under 4%.", "Of the 3.25 that the ions add to the mean permittivity, 0.67 comes from the vibration at 201 cm⁻¹ (kinetic energy 50% Se and 50% Zn), 0.59 from that at 200 cm⁻¹ (51% Zn and 49% Se) and 0.39 from that at 205 cm⁻¹ (51% Se and 49% Zn). The lowest vibration that adds 0.1 or more is at 188 cm⁻¹ (72% Se and 24% Zn), and adds 0.10. The polar vibrations' mean frequency, weighted by what each adds and taken over inverse squares, is 206 cm⁻¹. That leaves out those under 172 cm⁻¹, which together add only 0.09.", "The lowest optical vibration's kinetic energy is 55% Cd, 18% Zn and 18% Se, and the highest one's 81% S and 17% Zn."]}, "run_times": {"this_property": ["r²SCAN DFPT Γ-point phonons, permittivity and Born charges with their ground state (10 atoms, 60 k-points, 405-point k-mesh for the density and further k-points of its own for the field's response): 6.5 min on 4 vCPUs (Intel Xeon 6975P-C)."]}}